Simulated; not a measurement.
{"formula": "MgNiGe2O6", "space_group": "C2/c", "property": "electric field gradients and quadrupole couplings", "method": {"name": "r²SCAN+U (U = 2.4 eV on Ni)", "program": "our DFT code", "known_error": "In our tests on 74 crystals, none a known magnet or with a U, 83 quadrupole couplings lay typically 10% from the measured ones, but small ones can be far off, and in four salts with nearly degenerate d orbitals Fe's Mössbauer splittings were mostly 1.6 to 3 times too large."}, "notes": ["The gradients are for atoms at rest. Vzz is the tensor's principal value of largest size. A coupling is the size of eQVzz/h, for the isotope's tabulated quadrupole moment Q (Stone, IAEA, INDC(NDS)-0833, 2021). A site's number counts its element's sites in the structure's order.", "The gradient at Ni is less sure than the known error says. In our repeats of gradients over 0.3 × 10²¹ V/m² that passed our other checks, our DFT code's and VASP's sizes differed by over a quarter at 17 of 48 sites of Ni and 12 of 44 of Ir, against 4% of all others.", "The gradients are those of the magnetic state, whose order, uneven filling of the orbitals or slight distortion can give a site a gradient or an asymmetry that the structure's symmetry forbids. Where it makes a site's atoms differ, the largest is given. An NQR line leaves out the hyperfine field of that order, which would split it.", "The remaining notes are on the crystal's structure and ground state.", "In our tests on oxides of divalent Mn or Ni, the gap in r²SCAN with a U was mostly too narrow, by up to 1.8 eV.", "r²SCAN+U can choose the wrong magnetic order, or give one to a crystal that really has none."], "caution": "Some of these results are doubtful; see the notes after them.", "values": {"sites": {"Mg": {"Vzz_1e21_V_per_m2": -1.43, "asymmetry": 0.31, "Vzz_axis": "towards a neighbouring O", "isotope": "25Mg", "quadrupole_coupling_size_MHz": 6.86, "highest_NQR_line_MHz": 2.02}, "Ni": {"Vzz_1e21_V_per_m2": -0.75, "asymmetry": 0.2, "isotope": "61Ni", "quadrupole_coupling_size_MHz": 2.95, "highest_NQR_line_MHz": 1.48}, "Ge": {"Vzz_1e21_V_per_m2": -9.79, "asymmetry": 0.7, "isotope": "73Ge", "quadrupole_coupling_size_MHz": 46.4, "highest_NQR_line_MHz": 7.42}, "O1": {"Vzz_1e21_V_per_m2": 9.11, "asymmetry": 0.32, "isotope": "17O", "quadrupole_coupling_size_MHz": 5.64, "highest_NQR_line_MHz": 1.66}, "O2": {"Vzz_1e21_V_per_m2": 10.8, "asymmetry": 0.31, "isotope": "17O", "quadrupole_coupling_size_MHz": 6.65, "highest_NQR_line_MHz": 1.96}, "O3": {"Vzz_1e21_V_per_m2": -10.3, "asymmetry": 0.94, "isotope": "17O", "quadrupole_coupling_size_MHz": 6.35, "highest_NQR_line_MHz": 1.7}}}, "structure": {"cell": {"a": 10.534, "b": 8.825, "c": 5.483, "beta": 113.36}, "sites": [["Mg", "4e", 0, 0.2416, 0.25], ["Ni", "4e", 0, 0.5916, 0.25], ["Ge", "8f", 0.2097, 0.0929, 0.7064], ["O", "8f", 0.1104, 0.4078, 0.1581], ["O", "8f", 0.1179, 0.2585, 0.6551], ["O", "8f", 0.1458, 0.0468, 0.3595]], "relaxed_in": "r²SCAN+U (U = 2.4 eV on Ni)", "starting_structure": "a calculated one from the Alexandria database"}, "ground_state": {"method": "r²SCAN+U", "program": "our DFT code", "energy_above_hull_meV_per_atom": 54, "magnetic_order": "antiferromagnetic"}, "notes_on_the_results": {"notes": ["Where the asymmetry is near 1, Vzz's sign and axis say little.", "The remaining notes are on the crystal's structure and ground state.", "Another structure of this formula, one from the Materials Project in space group C2/c too but with its atoms arranged differently, lies 41 meV per atom below the crystal."]}, "run_times": {"this_property": ["Our DFT code, r²SCAN+U single point with electric field gradients (40 atoms, 90 k-points, spin-polarised): 46 s on 16 vCPUs (AMD EPYC)."]}}